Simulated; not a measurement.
{"what": "Modifying a surface, as before an etch: O replaced by S, on bare α-Al₂O₃(0001)", "coverage": "1 exchange in the cell, which is 0.7 per nm², or 1/7 for each (1×1) cell of the unreconstructed face", "series": "The coverage changes, through 1, 4, 7, 10 and 14 in the cell.", "method": "Plane-wave PAW DFT in our DFT code, with a smooth cutoff centred on 570 eV, a Γ-centred 2×2 mesh, a dipole correction, and Gaussian smearing of 0.02 eV, extrapolated to zero. Slabs and gases were relaxed in r²SCAN+rVV10. RPBE, rev-vdW-DF2 and HSE06 are single points on the r²SCAN+rVV10 structures and lattice, and of those only rev-vdW-DF2 has dispersion. The cell keeps the untreated lattice, so a modified layer can be strained. Energies have no zero-point, thermal or spin–orbit terms, and none is a barrier. Each slab's energy had a search for lower electronic states, spin-polarised ones included (a lighter one in HSE06). Each gas is the lowest of a few shapes, in each functional's own lowest spin, which needn't be the measured ground state.", "starting_surface": "Al₅₆O₈₄, over 137.0 Å². The slab was cut from the bulk crystal, with 4 Al–O₃–Al layers, of which the lowest is held. Its back is bare and relaxed.", "search": "Basin hopping with short anneals, on the learned potentials PET-MAD-XS and PET-MAD-S (1.6), which have no spin, tried 5,513 structures, with the added atoms on the surface, in its bonds and beneath it. The lowest structures at a neighbouring coverage (after a further search) were also tried here, first on a learned potential. The surface's own atoms could move, but none was added or lost beyond the exchange, which fixes only the net composition. A structure didn't count if a molecule had come off, if two like added atoms had bonded, if one lay among the held atoms, or if it stood over 6 Å above the starting top. DFT calculated 2 of them and relaxed 2, with PET-MAD-S choosing the optimiser's steps. The lowest in this cell needn't be the real surface's form, nor one that it can reach.", "known_errors": "This surface's values haven't been checked against measurements. On elemental metals, r²SCAN+rVV10 overbound 14 measured adatoms by a mean 12% of their bonds (0.41 eV), and RPBE erred by 5%. Against nine measured enthalpies of reactions among main-group gases, the bare electronic energies were off by a mean 2% (0.16 eV) in r²SCAN+rVV10, 8% in RPBE, 5% in rev-vdW-DF2 and 2% in HSE06. Against four of tungsten's fluorides, which also lack spin–orbit coupling, r²SCAN+rVV10 overbound by a mean 7% (0.9 eV). Removal energies haven't been checked against measurements, and aren't etch rates. They can jump by several eV between coverages, with how well the hole heals. Of about 1,600 whose remaining atoms another calculation also reached, a fifth were over 10% lower with the rest in its lowest known form. RPBE's removal energies can be far below the others'. In one test each on Si, TiN and HfO₂, relaxing the slabs in RPBE at its own volume raised them by 1, 5 and 19% (up to 0.65 eV), which closed under a fifth of that difference. A second search, twice as hard and from another seed, ended over 0.05 eV a cell above or below the first in 3 of 78 plain overlayers, and in 33 of 76 rebuilt layers. Those 33 differed by a median 3% of the mean reaction energy (0.04 eV), and four by over 10%. On the same structures and one k-point, VASP differed from our DFT code by a mean 0.7% in both 173 reaction energies (0.01 eV) and 100 removal energies (0.03 eV).", "reaction_energies_eV (negative is downhill)": [{"reaction": "O(surface) + H₂S(g) → S(surface) + H₂O(g)", "methods_on_its_sign": "they agree"}, {"reaction": "O(surface) + 1/2 S₂(g) → S(surface) + 1/2 O₂(g)", "methods_on_its_sign": "they agree"}], "levels_eV": {"about": "The edges are the highest filled and lowest empty levels on the mesh, from the vacuum over the top face. The whole slab's are often states of its untreated back, so the upper half's take only levels with a third or more of their weight above about the starting slab's middle, and can jump by 1 eV or more as a level crosses that share. They are a thin slab's, which may be surface states, and aren't the bulk's ionisation energy or electron affinity.", "edges": {"r²SCAN+rVV10": {"before": {"whole_slab": [-6.65, -1.29], "upper_half": [-6.65, -1.29]}, "after": {"whole_slab": [-5.13, -1.51], "upper_half": [-5.13, -1.51]}}, "HSE06": {"before": {"whole_slab": [-7.37, -1.19], "upper_half": [-7.37, -1.19]}, "after": {"whole_slab": [-5.64, -1.4], "upper_half": [-5.64, -1.4]}}}, "rise_of_the_vacuum_level_over_the_held_atoms'_potential": {"rev-vdW-DF2": 0.16}}, "other_structures": {"others_that_r²SCAN+rVV10_relaxed_to_within_0.01_to_0.2_eV_a_cell": 0, "some_with_other_sites_or_bonds (which needn't be the next lowest)": [{"r²SCAN+rVV10_energy_above_this_one_eV_a_cell": 0.36, "added_atoms": "1 S bonded to 2 Al. Broken bonds of the surface's own: 3. New ones: 6."}]}, "structure": {"about": "Relaxed in r²SCAN+rVV10, in Cartesian Å, and without its 63 deepest atoms.", "cell": [[12.576, 0.0, 0.0], [-6.288, 10.891, 0.0], [0.0, 0.0, 26.0]], "added": ["S 3.16 4.47 9.78"], "others": ["Al 4.65 5.79 9.14", "Al 0.91 2.61 8.80", "Al 5.42 0.99 8.79", "Al 0.00 7.25 8.78", "Al 8.98 4.15 8.78", "Al -4.48 8.81 8.77", "Al 3.60 10.35 8.76", "O 7.70 3.07 8.63", "O 6.80 7.74 8.63", "O 7.00 0.42 8.62", "O -2.02 3.55 8.62", "O -2.19 10.84 8.62", "O -0.27 8.91 8.62", "O -2.91 8.22 8.62", "O 2.31 9.27 8.62", "O 9.62 1.12 8.62", "O -0.38 1.53 8.62", "O 6.11 5.12 8.62", "O 5.18 9.78 8.62", "O -4.76 10.46 8.61", "O 8.72 5.81 8.61", "O -1.29 6.18 8.61", "O 4.25 7.35 8.60", "O 5.17 2.63 8.59", "O 2.46 1.96 8.59", "O 1.56 6.65 8.56", "O 0.60 4.25 8.55", "Al 3.62 3.09 7.84", "Al 0.01 0.00 7.76", "Al 2.72 7.74 7.76", "Al 8.09 1.55 7.75", "Al -1.79 9.33 7.75", "Al -0.93 4.66 7.73", "Al 7.20 6.22 7.73", "Al 6.30 3.63 7.50", "Al 10.78 2.07 7.47", "Al 0.92 9.83 7.47", "Al -2.69 6.74 7.47", "Al 2.70 0.51 7.46", "Al 5.40 8.29 7.46", "Al 1.70 5.22 7.37", "O 4.67 4.10 6.56", "O 2.21 3.62 6.54", "O 2.97 6.30 6.49", "O -0.68 10.31 6.48", "O 11.18 0.47 6.48", "O 3.88 1.67 6.48", "O 8.38 0.09 6.48", "O 9.21 2.52 6.47", "O 6.58 9.44 6.47", "O 8.31 7.20 6.47", "O -1.51 7.89 6.47", "O 6.70 2.03 6.47", "O 7.48 4.76 6.47", "O -3.19 9.81 6.47", "O 3.81 8.74 6.47", "O -2.31 5.14 6.47", "O 1.11 0.97 6.46", "O 1.30 8.25 6.46", "O -0.62 3.22 6.46", "O 5.81 6.71 6.45", "O 0.18 5.65 6.43", "Al 4.50 5.70 5.62", "Al 0.90 2.59 5.59", "Al 5.40 1.04 5.59", "Al 8.98 4.14 5.58", "Al 3.60 10.37 5.58", "Al -4.49 8.81 5.58", "Al -0.01 7.28 5.57", "Al 3.60 3.11 5.21", "Al 8.09 1.55 5.17", "Al 0.00 0.00 5.17", "Al -1.80 9.34 5.17", "Al 2.69 7.78 5.17", "Al 7.18 6.22 5.17", "Al -0.91 4.67 5.16"]}, "beyond_DFT": {"method": "The RPA is exact exchange and the random-phase approximation's correlation on PBEsol's orbitals, in our DFT code, as single points without spin on the r²SCAN+rVV10 structures, and rSE adds renormalised single excitations. The slabs have one shifted k-point, or 2×2 where that needed a large correction, and 10 Å or more of vacuum, and the response a cutoff of 200 eV, with our DFT code's own corrections for the mesh and that cutoff. A 2×2 mesh moved three such energies by at most 2%, and six with large corrections by 1 to 22% (about 0.02 eV at most). 400 eV moved three on Si(100) by about 1%. These values haven't been checked against measurements.", "k_mesh": "1×1", "reaction": "O(surface) + H₂S(g) → S(surface) + H₂O(g)", "mean_from_the_starting_surface_eV": {"RPA": 1.84, "RPA+rSE": 1.9}}, "run_times": ["r²SCAN+rVV10 relaxation of the starting surface in our DFT code, with other functionals' single points (140 atoms): 652 s on 16 vCPUs (AMD EPYC).", "r²SCAN+rVV10 relaxations of a gas in our DFT code, with other functionals' single points, 4 runs (2 to 3 atoms): 143 to 800 s each on 8 vCPUs (AMD EPYC).", "relaxations with the treatment undone, on the learned potential PET-MAD-S (1.6): 106 s on 16 vCPUs (Intel Xeon 6975P-C).", "HSE06 single points in our DFT code, from r²SCAN+rVV10's states (140 atoms): 32 s on one H200.", "basin hopping on the learned potentials PET-MAD-XS and PET-MAD-S (1.6), 3 runs (140 atoms): 1,376 to 2,016 s each on 16 vCPUs (AMD EPYC, Intel Xeon).", "r²SCAN+rVV10 relaxations of a coverage's candidates in our DFT code, with other functionals' single points (140 atoms): 609 s on 16 vCPUs (AMD EPYC).", "relaxations with a learned potential, and not DFT (140 atoms): 1 s on one shared H100.", "HSE06 single points in our DFT code, from r²SCAN+rVV10's states (140 atoms): 32 s on one H100.", "the RPA on PBEsol's orbitals, in our DFT code, 4 runs (3 to 140 atoms): 13 to 43 s each on one H100."]}